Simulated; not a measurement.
{"what": "The least recoil energy that knocks HfBr off a surface, as in sputtering and in the ion step of plasma atomic layer etching", "surface": "a rearranged form of bare monoclinic HfO₂(001), then modified (O replaced by 2 Br: 1 in the cell, or 0.9 per nm²)", "kick": "It's given to the group HfBr, led by its Hf, with ligands that it shared with its neighbours, along the outward normal. All its atoms get the same velocity, whereas a real collision usually hits one. Of a recoil of the Hf alone, only 69% would be the motion of the group as a whole, so its threshold could be quite different.", "series": "Other records change the material, its ending, the modifier, its coverage, the kicked atoms or the angle.", "method": "Born–Oppenheimer molecular dynamics in plane-wave PAW DFT, with r²SCAN in VASP, a cutoff of 400 eV and no dipole correction. It has Γ alone, Gaussian smearing of 0.08 eV, whose free energy it follows, and the PAW files Br, Hf_pv and O.", "search": "The kicked atoms are given one common velocity, and the rest start still, at 0 K. Velocity Verlet moves them on VASP's forces, with no thermostat and a time step that keeps each move under about 0.1 Å. As bonds stretch, the electrons are solved again from spin-polarised starts, and a lower state is taken. A trial near the threshold then goes back to about where that state became the lower. The energy that it still gains is added to the outward motion of the kicked atoms and their ligands. A trial ends once the leading atom has turned back, or has come clear, with whatever it carries, by 2.5 Å more than the covalent radii's sum and at least 4 Å, or by 0.8 Å less once it's over the whole slab and pulled by under 0.2 eV/Å. One that does neither in 1.6 ps or 700 steps, or that nears the slab's next image, counts as not leaving. One that is clear counts as leaving if it has energy to spare. That is its kinetic energy along the normal, less the binding that remains and the numerical drift of the total energy, of which a hot molecule, or one with atoms that weren't kicked, is charged only its rise's share. The binding comes from the slab and the fragment calculated apart, each neutral and as it stands. Kicks are tried until one that takes it off and one that doesn't lie within 6%. That assumes that a stronger kick never does less, which can fail where the atom runs into others or can take them with it. Where that seemed likely, a weaker kick was tried too.", "limits": "This is one site and one direction, and counts only the first flight. What leaves is taken to be neutral, and the electrons stay in their lowest state that was found. Their total spin is free to change, which a real flight may be too quick for, and would then cost more. There are no vibrations, which would spread the threshold, and no spin–orbit coupling, which would lower it for a heavy open-shell atom. It isn't the ion energy at which sputtering begins, since an ion passes on only part of its energy, and that has to be turned outwards.", "check_against_measurements": "Three thresholds in r²SCAN were checked against electron-beam damage. A threshold's largest part is the energy to free an atom, which was checked by 24 elements' cohesive energies, without zero-point or spin–orbit terms. In r²SCAN those are a mean of 0.36 eV (6%) off, and the differences between elements 0.51 eV (25%), of which 94% have the right sign. The three thresholds meet the marks that were set beforehand, and those differences miss theirs, of 20%. Neither check has a surface of this sort, so it's unchecked.", "slab": "Hf₃₂Br₂O₆₃, over 106 Å². The slab was cut from the bulk crystal, with 4 trilayers, of which the lowest is held. Its back is bare and relaxed. All that, and any count in its name, describes the surface as it was first made. A further search with nothing added, on learned potentials and then in DFT, found a rearranged form, which is the start here. Its energy against the first, in eV a cell, is -0.35 in r²SCAN+rVV10, -0.07 in RPBE and -0.15 in rev-vdW-DF2. Back bonds broken: 2 Hf–O. New ones: 2 Hf–O. A real surface needn't have this form. The modified layer is the lowest, in r²SCAN+rVV10 in our DFT code, of those that learned potentials proposed after 4,937 trial structures. A plasma leaves a layer that is less ordered, and often thicker. Its lattice is r²SCAN+rVV10's, from our DFT code. Its free atoms were relaxed in r²SCAN in VASP, to a largest force of 0.04 eV/Å.", "threshold_in_r²SCAN": {"eV": 20.5, "between_eV": [19.88, 20.49], "found": "where the spare energy vanishes, by interpolation", "the_Hf_leaves_just_above_it_as": "HfBrO₂", "note": "After a kick of 19.88 eV, HfBrO₂ comes clear, but too slowly along the normal to get away. It then still has 1.9 eV of sideways motion, and wasn't followed further, so it might bounce off, and a kick under this threshold remove it in the end."}, "doubts": ["Some of these results are doubtful; see the notes after them."], "the_kicked_atoms": {"about": "In r²SCAN, before the kick. Bonds are judged by distance, up to 1.25 times the covalent radii's sum, but none is counted between a compound's cations, and only one for an H on a non-metal. Bader's charges scatter by about 0.1 e between like atoms.", "kicked_mass_Da": 258.4, "depth_of_the_Hf_under_the_highest_atom_Å": 1.92, "bonds_to_the_rest_Å": {"Hf–O": [1.95, 1.96, 2.13, 2.15, 2.21], "Br–Hf": [2.73, 3.62]}, "bonds_within_the_group_Å": {"Hf–Br": [2.81]}, "in_the_way": "Going straight, a kicked Hf would pass 1.75 Å from O 91. They're 1.95 Å apart at rest, and their covalent radii sum to 2.41. That atom is carried off too.", "Bader_charges_e": {"the_kicked_Hf": 2.54, "the_whole_group": 1.89, "mean_of_the_atoms_that_hold_it": {"Hf": 2.51, "O": -1.27}}, "the_slab's_gap_on_these_k_points_eV": 3.99}, "frozen_removal_energy": {"about": "The energy to take the kicked atoms far away with every atom frozen, theirs and the slab's, as single points on the r²SCAN structure. The slab and the free atoms are each neutral, and each the lowest that a few starting spins led to. The other methods start from r²SCAN's electronic states, and only rVV10 has long-range dispersion. Nothing relaxes, so it's more than a desorption energy.", "eV": {"r²SCAN": 21.55, "r²SCAN+rVV10": 22.06, "PBEsol": 21.61, "RPBE": 19.01, "HSE06": 21.34}, "the_methods": "agree that it costs energy", "spread_eV": 3.05, "spread_%_of_r²SCAN's": 14.2, "moments_in_r²SCAN_μB": {"free HfBr": 1, "the slab that is left": 3.0}}, "trials_in_r²SCAN": [{"kick_eV": 18.84, "outcome": "the Hf turned back", "after_fs": 372, "steps_calculated": 132, "highest_rise_of_the_group's_centre_Å": 5.12, "drift_of_the_total_energy_%_of_the_kick": 3.6}, {"kick_eV": 19.88, "outcome": "HfBrO₂ comes clear, but would fall back", "after_fs": 463, "steps_calculated": 165, "highest_rise_of_the_group's_centre_Å": 6.3, "binding_that_remains_eV": 1.1, "spare_eV": -1.34, "drift_of_the_total_energy_%_of_the_kick": 3.6}, {"kick_eV": 20.49, "outcome": "HfBrO₂ leaves", "after_fs": 323, "steps_calculated": 122, "highest_rise_of_the_group's_centre_Å": 6.45, "binding_that_remains_eV": 1.15, "spare_eV": 0.09, "gained_by_changes_of_spin_state_eV": 0.04, "drift_of_the_total_energy_%_of_the_kick": 3.0}, {"kick_eV": 23.96, "outcome": "HfBrO₂ leaves", "after_fs": 225, "steps_calculated": 96, "highest_rise_of_the_group's_centre_Å": 6.32, "kinetic_energy_along_the_normal_eV": 6.41, "binding_that_remains_eV": 1.38, "spare_eV": 4.7, "gained_by_changes_of_spin_state_eV": 0.01, "drift_of_the_total_energy_%_of_the_kick": 1.9}, {"kick_eV": 30.47, "outcome": "HfBrO₂ leaves", "after_fs": 161, "steps_calculated": 82, "highest_rise_of_the_group's_centre_Å": 5.86, "kinetic_energy_along_the_normal_eV": 13.7, "binding_that_remains_eV": 1.23, "spare_eV": 12.17, "gained_by_changes_of_spin_state_eV": 0.02, "drift_of_the_total_energy_%_of_the_kick": 1.2}], "the_slowest_flight_that_left": {"about": "In r²SCAN, after the kick of 20.49 eV. The rise, the kinetic energy and the pull are along the normal, for the centre of mass of the kicked atoms with any ligands that hung on them, less any that have broken away. Their moment is that within the PAW spheres, which hold only part of it.", "columns": ["fs", "rise_Å", "kinetic_energy_eV", "the_cell's_potential_energy_eV", "pull_back_eV_per_Å", "moment_μB"], "rows": [[14.5, 0.56, 18.59, 1.63, 4.87, 0.0], [28.95, 1.08, 16.21, 3.54, 4.15, 0.0], [41.56, 1.5, 14.6, 4.95, 3.38, 0.0], [57.33, 2.01, 13.07, 6.44, 3.21, 0.0], [76.38, 2.58, 10.25, 7.89, 6.58, 0.0], [94.59, 3.04, 7.55, 9.6, 3.37, 0.0], [115.91, 3.53, 6.18, 10.94, 4.38, 0.0], [140.32, 4.01, 5.08, 11.81, -0.57, 0.0], [167.04, 4.51, 4.07, 12.26, 2.06, 0.0], [197.45, 5.01, 2.83, 13.33, 4.02, 0.0], [236.13, 5.52, 1.8, 13.99, 2.01, 0.0], [278.13, 6.01, 1.49, 14.49, 1.17, 0.0]], "hardest_pull_eV_per_Å": 6.68, "at_a_rise_of_Å": 2.65, "as_HfBrO₂_comes_clear": {"angle_from_the_normal_deg": 40, "kinetic_energy_of_its_sideways_motion_eV": 1.15, "kinetic_energy_of_its_rotation_and_vibration_eV": 1.9, "kinetic_energy_of_the_slab_eV": 2.45, "largest_move_of_an_atom_of_the_slab_Å": 1.69}}, "tests_of_the_method": {"The frozen removal energy in r²SCAN on a shifted 2×2 mesh": {"eV": 21.58, "difference_eV": 0.03, "difference_%": 0.1}}, "structure": {"about": "In Å, with atoms counted from 0.", "cell": [[10.179, 0.0, 0.0], [0.0, 10.368, 0.0], [0.0, 0.0, 25.0]], "symbols": ["O", "O", "O", "O", "O", "O", "O", "O", "Hf", "Hf", "Hf", "Hf", "Hf", "Hf", "Hf", "Hf", "O", "O", "O", "O", "O", "O", "O", "O", "O", "O", "O", "O", "O", "O", "O", "O", "Hf", "Hf", "Hf", "Hf", "Hf", "Hf", "Hf", "Hf", "O", "O", "O", "O", "O", "O", "O", "O", "O", "O", "O", "O", "O", "O", "O", "O", "Hf", "Hf", "Hf", "Hf", "Hf", "Hf", "Hf", "Hf", "O", "O", "O", "O", "O", "O", "O", "O", "O", "O", "O", "O", "O", "O", "O", "O", "Hf", "Hf", "Hf", "Hf", "Hf", "Hf", "Hf", "Hf", "O", "O", "O", "O", "O", "O", "O", "Br", "Br"], "positions": [[4.043, 3.686, 2.0], [4.043, 8.87, 2.0], [9.132, 3.686, 2.0], [9.132, 8.87, 2.0], [1.29, 1.035, 2.263], [1.29, 6.219, 2.263], [6.38, 1.035, 2.263], [6.38, 6.219, 2.263], [2.806, 4.949, 2.895], [2.806, 10.134, 2.895], [7.896, 4.949, 2.895], [7.896, 10.134, 2.895], [0.106, 2.399, 3.099], [0.106, 7.583, 3.099], [5.196, 2.399, 3.099], [5.196, 7.583, 3.099], [1.55, 3.67, 3.667], [1.55, 8.854, 3.667], [6.64, 3.67, 3.667], [6.64, 8.854, 3.667], [3.633, 1.3, 3.998], [3.633, 6.484, 3.998], [8.723, 1.3, 3.998], [8.723, 6.484, 3.998], [3.915, 3.975, 4.6], [3.916, 9.165, 4.591], [9.013, 3.978, 4.556], [8.999, 9.156, 4.594], [0.862, 1.608, 4.975], [0.867, 6.791, 4.993], [5.954, 1.603, 4.979], [5.955, 6.785, 5.0], [2.465, 2.801, 5.464], [2.464, 7.996, 5.458], [7.566, 2.802, 5.438], [7.542, 8.008, 5.476], [4.733, 0.252, 5.811], [4.747, 5.415, 5.832], [9.841, 0.235, 5.807], [9.832, 5.413, 5.805], [1.241, 4.183, 6.28], [1.228, 9.35, 6.286], [6.301, 4.14, 6.309], [6.299, 9.368, 6.298], [3.172, 1.277, 6.679], [3.188, 6.492, 6.725], [8.285, 1.294, 6.682], [8.264, 6.479, 6.736], [3.607, 3.851, 7.211], [3.562, 9.01, 7.187], [8.702, 3.838, 7.076], [8.631, 9.001, 7.195], [0.492, 1.012, 7.605], [0.415, 6.155, 7.669], [5.568, 1.061, 7.65], [5.529, 6.183, 7.677], [2.046, 4.949, 8.091], [2.047, 10.144, 8.069], [7.178, 4.934, 8.062], [7.134, 10.141, 8.083], [4.464, 2.485, 8.514], [4.277, 7.544, 8.472], [9.488, 2.45, 8.41], [9.355, 7.51, 8.507], [0.947, 3.537, 8.935], [0.694, 8.849, 8.914], [5.987, 3.676, 9.052], [5.776, 8.873, 8.952], [2.924, 1.312, 9.288], [2.717, 6.468, 9.34], [8.014, 1.268, 9.274], [7.749, 6.424, 9.39], [3.223, 3.955, 9.925], [3.068, 9.13, 9.848], [8.467, 3.88, 9.637], [8.152, 9.095, 9.839], [5.289, 1.654, 10.361], [5.076, 6.751, 10.385], [0.23, 1.53, 10.236], [-0.053, 6.754, 10.321], [1.887, 2.528, 10.683], [1.412, 8.046, 10.761], [7.067, 2.661, 10.745], [6.562, 8.066, 10.805], [4.096, 0.182, 10.943], [3.64, 5.64, 11.125], [9.165, 0.157, 10.92], [8.574, 5.513, 11.131], [5.468, 9.386, 11.737], [2.774, 1.249, 11.887], [7.957, 1.29, 11.894], [7.73, 7.044, 11.986], [7.28, 4.23, 11.855], [0.363, -1.001, 11.722], [2.531, 6.951, 11.963], [0.556, 4.212, 12.361], [4.279, 4.128, 13.055]], "held_atoms": [0, 1, 2, 3, 4, 5, 6, 7, 8, 9, 10, 11, 12, 13, 14, 15, 16, 17, 18, 19, 20, 21, 22, 23], "kicked_atoms": [87, 95], "direction_of_the_kick": [0, 0, 1], "moves_of_over_0.2_Å_by_the_end_of_the_trial_at_20.49_eV": {"O 50": [0.14, 0.09, 0.14], "O 51": [-0.09, 0.01, 0.36], "Hf 58": [0.09, 0.09, 0.21], "Hf 63": [0.12, 0.09, 0.38], "O 64": [0.14, -0.05, 0.16], "O 65": [0.14, 0.18, 0.3], "O 67": [0.1, 0.09, 0.4], "O 69": [0.3, -0.3, 0.05], "O 72": [0.06, -0.29, 0.67], "O 73": [0.3, -0.38, 0.22], "O 74": [-0.2, -0.11, 0.13], "O 75": [0.21, -0.13, 0.61], "O 76": [0.18, -0.33, -0.17], "O 77": [0.26, -0.18, 0.16], "O 78": [0.0, 0.1, 0.28], "O 79": [0.22, 0.2, 0.31], "Hf 80": [0.26, -0.44, 0.11], "Hf 81": [0.08, 0.17, 0.42], "Hf 83": [0.38, -0.41, 0.33], "Hf 84": [0.54, -0.51, 0.06], "Hf 86": [0.01, 0.08, 0.36], "Hf 87": [-0.69, 0.27, 6.15], "O 88": [0.32, -0.48, 0.34], "O 89": [0.24, -0.6, -0.16], "O 90": [-0.14, 0.16, 0.16], "O 91": [0.33, -0.64, 3.63], "O 92": [1.22, -0.07, 5.22], "O 93": [-0.03, 0.1, 0.41], "O 94": [0.14, -0.13, 0.07], "Br 95": [-3.9, 2.94, 7.12], "Br 96": [1.6, -0.15, -0.51]}}, "notes_on_the_results": {"doubts": ["At 19.88 eV, HfBrO₂ came clear with no moment, though it has an odd number of electrons when neutral. So it's probably an ion there, and the binding that remains, 1.10 eV (6% of the kick), includes the cost of making it neutral. As an ion, it may leave after a weaker kick."]}, "run_times": ["r²SCAN relaxation in VASP (97 atoms): 1,627 s on 16 vCPUs (AMD EPYC).", "single point in VASP (r²SCAN), 8 runs (93 to 97 atoms): 102 to 1,694 s each on 16 vCPUs (AMD EPYC, Intel Xeon).", "single points of a free atom or molecule in VASP, in several spin states (r²SCAN), 5 runs (2 to 4 atoms): 109 to 1,144 s each on 16 vCPUs (AMD EPYC, Intel Xeon).", "a leg of a r²SCAN trajectory in VASP, 18 runs (97 atoms): 713 to 4,995 s each on 16 vCPUs (AMD EPYC, Intel Xeon).", "single points in VASP (r²SCAN, r²SCAN+rVV10, PBEsol, RPBE), 2 runs (95 to 97 atoms): 213 to 658 s each on 16 vCPUs (AMD EPYC, Intel Xeon).", "single points of a free atom or molecule in VASP, in several spin states (r²SCAN, r²SCAN+rVV10, PBEsol, RPBE) (2 atoms): 206 s on 16 vCPUs (Intel Xeon).", "r²SCAN single point in VASP, with Bader's charges by critic2 (97 atoms): 187 s on 16 vCPUs (AMD EPYC).", "single points in VASP (r²SCAN, HSE06), 2 runs (95 to 97 atoms): 723 to 1,857 s each on 16 vCPUs (AMD EPYC, Intel Xeon).", "single points of a free atom or molecule in VASP, in several spin states (r²SCAN, HSE06) (2 atoms): 226 s on 16 vCPUs (AMD EPYC)."]}